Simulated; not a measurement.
{"formula": "VPdSi", "space_group": "Pnma", "property": "orbital make-up of the electronic states", "method": {"name": "r²SCAN, with Löwdin's projections of the states", "program": "our DFT code", "known_error": "In our tests on 61 crystals, our DFT code and VASP agreed within 0.05 eV on a centre and 1 point on a share nine times in ten, but another choice of orbitals often changes a share by 10 to 60% of itself, and typically moves a centre by 0.1 eV, or by 0.3 for an early metal's d and 0.7 for a metal's p."}, "notes": ["Our DFT code projects the states on free atoms' orbitals, made orthogonal by Löwdin's method, and our own script averages over energy, so counts and shares are approximate.", "A shell's centre is the mean energy of the middle 80% of its filled states, over all its element's atoms, and its marks are the means around their 10% and 90% points. Its count includes its share of the bonds, so a formally empty shell has one too.", "Energies are from the Fermi level, and states are counted down to −12 eV, or −17 for V 3d and Si 3p. A shell may have gaps between its marks, so its centre is a mean and needn't be a level. Weight in a distant band can pull a mark far out, and the centre too.", "Densities of states are of both spins, and are converged to about 5%, except beside narrow peaks and in dips. Those at the Fermi level are averaged over about 0.1 eV, so beside a steep edge they take in its tail.", "The rest of the states lies in shells that aren't named, such as most elements' outer s, or in no orbital, as between the atoms. Most metals' empty p shells aren't projected on, so their neighbours' counts and shares take in part of that weight.", "The remaining notes are on the crystal's structure and ground state.", "r²SCAN can give a metal moments that are too large, or that the real one lacks, and can choose the wrong order.", "r²SCAN's large moments on V made several metals' volumes over 5% too large in our tests."], "values": {"filled_shells": {"V 3d": {"electrons_per_atom": 3.9, "centre_eV": -1.71, "lower_mark_eV": -4.8, "upper_mark_eV": -0.5}, "Pd 4d": {"electrons_per_atom": 9.2, "centre_eV": -4.59, "lower_mark_eV": -6.4, "upper_mark_eV": -2.5}, "Si 3p": {"electrons_per_atom": 3.1, "centre_eV": -4.01, "lower_mark_eV": -6.5, "upper_mark_eV": -1.2}}, "states_at_the_fermi_level_per_eV_per_atom": 0.095, "mean_states_per_eV_per_atom_in_ranges_from_the_fermi_level": {"−1.5 to 0 eV": 0.66, "−0.3 to 0 eV": 0.16, "0 to 0.3 eV": 0.45, "0 to 1.5 eV": 0.72}, "shares_at_the_fermi_level_percent": {"V 3d": 66, "Pd 4d": 15, "Si 3p": 14, "the rest": 5}, "states_at_the_fermi_level_per_eV_per_atom_of_its_element": {"V 3d": 0.19, "Pd 4d": 0.042, "Si 3p": 0.04}}, "structure": {"cell": {"a": 6.151, "b": 3.821, "c": 7.269}, "sites": [["V", "4c", 0.0294, 0.25, 0.1755], ["Pd", "4c", 0.1489, 0.25, 0.5629], ["Si", "4c", 0.2554, 0.25, 0.8752]], "relaxed_in": "r²SCAN", "starting_structure": "a calculated one from the Alexandria database"}, "ground_state": {"method": "r²SCAN", "program": "our DFT code", "energy_above_hull_meV_per_atom": 56, "magnetic_order": "antiferromagnetic"}, "notes_on_the_results": {"notes": ["Within 1.5 eV of the Fermi level the density of states, per eV and atom and averaged over about 0.1 eV, is highest (1.12) at −1.10 eV. Within 1.5 eV of the Fermi level it is lowest (0.072) at −0.10 eV."]}, "run_times": {"this_property": ["Our DFT code, r²SCAN single point with density of states (12 atoms, 270 k-points, 1,683-point k-mesh for the density of states, spin-polarised): 1.8 min on 16 vCPUs (AMD EPYC)."]}}